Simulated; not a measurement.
{"title": "The residual resistivity of RhAl (CsCl type) with N between the sites, 2.8 for each 100 of all its sites", "composition, at.%": {"Rh": 48.6, "Al": 48.6, "N": 2.8}, "the perfect crystal": "RhAl (CsCl type), Pm-3m (221)", "series": ["The residual resistivity of RhAl (CsCl type) with N between the sites", "The residual resistivity of RhAl (CsCl type) with defects, about 3 for each 100 of all the crystal's sites", "The residual resistivity of conductors with N between the sites, about 3 for each 100 of all the crystal's sites"], "method": "The Kubo–Greenwood formula, summed by our own script on the levels and velocities of plane-wave PAW DFT in VASP 6.6.1, in r²SCAN, PBEsol and LDA, all on structures that PBEsol relaxed at 520 eV on 2×2×2 k-points. Each method has one self-consistent run on each cell, on 8 other inequivalent k-points, at 400 eV, with a Gaussian smearing of 0.1 eV and the PBE PAW datasets N, Al and Rh. The runs have no spin, and no moments were tried. A periodic cell conducts perfectly by itself, so each one's conductivity, as a mean over directions, was summed with an added scattering rate η of 0.1 to 0.5 eV (a Lorentzian's half width), and fitted to 1/(ρ + aη) + cη. The result is the cells' mean ρ, and the extrapolation is our own. The atoms are at rest, so it leaves out phonons, as well as grain boundaries, surfaces, spin–orbit coupling and localisation beyond the cell.", "structures found by": "Three supercells of different shapes each had 106 Rh and 106 Al sites. In each, 6 N atoms were put at random, but at least 2.45 Å apart, on images of one place. That place is the lowest that the learned potential PET-MAD found for a lone one, by relaxing it from 4 holes and points between neighbours. Each cell was shaken and relaxed on PET-MAD, and PBEsol then relaxed its atoms and its cell. The disorder is frozen in, and wasn't annealed. We didn't calculate whether the crystal would hold so much, or would hold it in this form, so a real film may instead have other defects, clusters or a second phase.", "our tests": "We compared about 680 of our results with about 3 defects for each 100 sites, in PBEsol, with the dilute limit by another method and program, which they needn't match exactly. In hosts with ample carriers, about 530 defects with no spin gave a median of 0.99 times that limit, with four fifths between 0.78 and 1.22 times, and all between 0.3 and 2.5. Another 70 weak scatterers, whose limit is under 5 µΩ·cm, gave 0.8 to 2.3 times, and 34 that were run with spin 0.2 to 1.9. In semimetals and other hosts with few carriers, 46 gave 0.1 to 3.3 times. That leaves out the cases that we call unresolved and ten whose guests lay in another place, and no larger amount was compared. The functionals share these errors, so their spread is no bound on them.", "lab check": "This method narrowly passed its lab check on crystals. r²SCAN (or PBEsol, for three with moments) was off by a factor of 1.32 on average, where our limit for passing is 1.35, against the measured residual resistivities of 21 crystals with 2 to 26% of vacancies or solutes. It gave 0.6 to 1.3 times the measured value, but 3.5 times for one nitride whose perfect crystal is unstable. It put in the right order all ten pairs that differ only in amount, and whose measured values differ by over 20%. None had interstitials or exchanged atoms, and none was of NiAl, TiN, Ru, Mo, Rh or Ir.", "results": {"r²SCAN": {"the residual resistivity, in µΩ·cm": 83.6, "the same from each cell alone, µΩ·cm": [86.4, 68.8, 95.7], "the same from η of 0.2 to 0.6 eV, µΩ·cm": 91.3, "the same for the perfect crystal, which should give zero, µΩ·cm": 0.7, "states at the Fermi level, per eV and atom": 0.28, "the perfect crystal's states there": 0.23}, "PBEsol": {"the residual resistivity, in µΩ·cm": 82.0, "the same from each cell alone, µΩ·cm": [88.7, 65.8, 91.7], "the same from η of 0.2 to 0.6 eV, µΩ·cm": 89.8, "the same for the perfect crystal, which should give zero, µΩ·cm": 0.7, "states at the Fermi level, per eV and atom": 0.31, "the perfect crystal's states there": 0.25}, "LDA": {"the residual resistivity, in µΩ·cm": 81.8, "the same from each cell alone, µΩ·cm": [89.3, 65.6, 90.5], "the same from η of 0.2 to 0.6 eV, µΩ·cm": 89.5, "the same for the perfect crystal, which should give zero, µΩ·cm": 0.7, "states at the Fermi level, per eV and atom": 0.31, "the perfect crystal's states there": 0.25}}, "the methods' range, as % of their mean": 2, "the resistivity over the number of defects for each 100 of all the sites, µΩ·cm": {"r²SCAN": 30, "PBEsol": 29, "LDA": 29}, "the relaxed cells, in PBEsol": {"density, g/cm³": 8.08, "the perfect crystal's density, g/cm³": 8.22, "swelling over the perfect crystal with as many sites, % by volume (unsure by 0.5 points or more)": 2.4, "a guest's mean number of host atoms within 1.25 times its distance from the second nearest": {"Al": 2.0, "Rh": 2.7}, "the largest principal strain of any cell against the perfect crystal, at equal volumes, % (unsure by up to 2 points)": 1.3, "rms move of the atoms from their sites, Å": 0.1, "shortest and typical distance from an atom of the first element to the nearest of the second, Å": {"N–N": [2.63, 4.43], "N–Al": [1.79, 1.8], "N–Rh": [2.01, 2.1], "Al–Al": [2.62, 2.95], "Al–Rh": [2.41, 2.54], "Rh–Rh": [2.79, 2.95]}}, "the first cell": {"vectors, Å": [[-0.001, -12.018, 5.911], [3.025, -6.013, -11.832], [15.121, 3.006, 2.958]], "atoms, Å": [["N", 12.1, -1.52, 4.23], ["N", 4.51, -12.01, -1.88], ["N", 9.09, 1.49, 1.19], ["N", 4.54, -15.0, -4.73], ["N", 13.6, -9.02, 4.22], ["N", 4.53, -6.03, -6.76], ["Al", 4.55, -10.55, -7.36], ["Al", 4.54, -16.78, -4.4], ["Al", 4.53, -13.22, -4.34], ["Al", 4.55, -13.76, -1.44], ["Al", 4.53, -10.46, -4.43], ["Al", 4.55, -10.24, -1.49], ["Al", 4.56, -10.52, 1.46], ["Al", 4.56, -10.52, 4.43], ["Al", 4.55, -7.72, -7.42], ["Al", 4.54, -7.48, -4.49], ["Al", 4.55, -7.46, -1.51], ["Al", 4.55, -7.51, 1.48], ["Al", 4.56, -7.5, 4.44], ["Al", 4.54, -4.36, -7.49], ["Al", 4.54, -4.54, -4.49], ["Al", 4.54, -4.52, -1.5], ["Al", 4.54, -4.53, 1.47], ["Al", 7.57, -10.53, -7.39], ["Al", 4.55, -13.53, 1.45], ["Al", 4.54, -1.53, -1.51], ["Al", 4.54, -1.52, 1.47], ["Al", 7.58, -16.59, -4.45], ["Al", 7.65, -13.47, -4.44], ["Al", 7.62, -13.55, -1.47], ["Al", 7.6, -10.5, -4.44], ["Al", 7.62, -10.46, -1.47], ["Al", 7.56, -10.53, 1.48], ["Al", 7.57, -10.53, 4.46], ["Al", 7.62, -7.57, -7.4], ["Al", 7.62, -7.51, -4.43], ["Al", 7.57, -7.5, -1.49], ["Al", 7.55, -7.52, 1.48], ["Al", 7.55, -7.49, 4.42], ["Al", 10.57, -13.46, -4.44], ["Al", 7.63, -4.47, -7.41], ["Al", 7.62, -4.5, -4.42], ["Al", 7.56, -4.53, -1.49], ["Al", 7.54, -4.54, 1.46], ["Al", 7.55, -4.5, 4.42], ["Al", 7.57, -13.51, 1.47], ["Al", 7.56, -1.55, -1.49], ["Al", 7.51, -1.58, 1.48], ["Al", 10.57, -7.52, -7.41], ["Al", 10.33, -16.54, -4.45], ["Al", 10.62, -13.5, -1.49], ["Al", 10.59, -10.49, -4.43], ["Al", 10.6, -10.5, -1.47], ["Al", 10.55, -10.53, 1.5], ["Al", 10.51, -10.57, 4.49], ["Al", 10.59, -7.5, -4.44], ["Al", 10.59, -7.51, -1.47], ["Al", 10.55, -7.53, 1.49], ["Al", 10.53, -7.45, 4.44], ["Al", 13.64, -13.46, -4.45], ["Al", 10.61, -4.5, -7.42], ["Al", 10.59, -4.51, -4.43], ["Al", 10.58, -4.53, -1.47], ["Al", 10.57, -4.55, 1.47], ["Al", 10.53, -4.53, 4.43], ["Al", 10.57, -1.51, -4.43], ["Al", 10.58, -1.56, -1.47], ["Al", 10.63, -1.58, 1.53], ["Al", 13.33, -7.51, -7.41], ["Al", 10.86, 1.54, 1.48], ["Al", 13.57, -13.5, -1.5], ["Al", 13.6, -10.48, -4.44], ["Al", 13.57, -10.49, -1.47], ["Al", 13.57, -10.5, 1.53], ["Al", 13.59, -10.8, 4.47], ["Al", 13.59, -7.5, -4.46], ["Al", 13.58, -7.51, -1.47], ["Al", 13.58, -7.54, 1.53], ["Al", 13.63, -7.23, 4.46], ["Al", 13.6, -7.48, 7.38], ["Al", 13.56, -4.46, -7.42], ["Al", 13.58, -4.51, -4.45], ["Al", 13.58, -4.52, -1.47], ["Al", 13.61, -4.53, 1.49], ["Al", 13.67, -4.5, 4.46], ["Al", 16.61, -10.49, -4.43], ["Al", 13.56, -1.51, -4.43], ["Al", 13.58, -1.56, -1.47], ["Al", 13.61, -1.52, 1.52], ["Al", 13.9, -1.51, 4.44], ["Al", 13.66, 1.52, 1.46], ["Al", 16.68, -4.45, -7.39], ["Al", 16.57, -13.55, -1.46], ["Al", 16.51, -10.47, -1.48], ["Al", 16.57, -10.56, 1.49], ["Al", 1.57, -13.55, 1.48], ["Al", 16.62, -7.51, -4.45], ["Al", 16.57, -7.49, -1.48], ["Al", 1.47, -10.46, -1.47], ["Al", 1.59, -10.48, 1.48], ["Al", 1.53, -10.5, 4.46], ["Al", 16.54, -4.55, -4.45], ["Al", 16.56, -4.52, -1.47], ["Al", 1.53, -7.5, -1.5], ["Al", 1.54, -7.5, 1.5], ["Al", 4.56, -13.54, -7.32], ["Al", 16.55, -1.48, -4.46], ["Al", 1.46, -4.52, -4.42], ["Al", 1.54, -4.52, -1.48], ["Al", 1.57, -4.52, 1.48], ["Al", 1.54, -1.49, -1.5], ["Al", 4.55, -7.54, -10.34], ["Rh", 3.07, -12.03, -8.85], ["Rh", 0.01, -12.02, 5.89], ["Rh", 2.79, -15.01, -5.87], ["Rh", 2.9, -15.01, -2.97], ["Rh", 3.0, -12.0, -5.91], ["Rh", 2.74, -12.0, -2.95], ["Rh", 3.05, -12.0, -0.03], ["Rh", 3.08, -12.02, 2.95], ["Rh", 3.04, -9.03, -8.86], ["Rh", 2.99, -9.01, -5.91], ["Rh", 3.0, -8.98, -2.98], ["Rh", 3.04, -8.97, 0.0], ["Rh", 3.05, -9.01, 2.97], ["Rh", 2.93, -6.03, -8.86], ["Rh", 2.7, -6.02, -5.91], ["Rh", 3.03, -6.0, -2.98], ["Rh", 3.05, -6.01, 0.0], ["Rh", 3.04, -6.02, 2.97], ["Rh", 3.0, -3.04, -5.91], ["Rh", 3.05, -3.02, -2.97], ["Rh", 3.05, -3.02, -0.01], ["Rh", 3.04, -0.03, -0.02], ["Rh", 6.27, -15.02, -5.89], ["Rh", 6.17, -15.02, -2.98], ["Rh", 6.07, -12.0, -5.91], ["Rh", 6.31, -11.99, -2.94], ["Rh", 6.13, -12.01, 0.0], ["Rh", 6.06, -12.03, 2.96], ["Rh", 6.08, -9.05, -8.87], ["Rh", 6.08, -9.02, -5.9], ["Rh", 6.08, -8.97, -2.98], ["Rh", 6.07, -8.98, 0.0], ["Rh", 6.05, -9.02, 2.95], ["Rh", 6.1, -8.99, 5.88], ["Rh", 6.14, -6.05, -8.87], ["Rh", 6.36, -6.01, -5.91], ["Rh", 6.06, -6.0, -2.98], ["Rh", 6.05, -6.02, 0.0], ["Rh", 6.04, -6.02, 2.95], ["Rh", 6.09, -3.03, -5.9], ["Rh", 6.06, -3.02, -2.97], ["Rh", 6.04, -3.04, -0.02], ["Rh", 6.04, -3.04, 2.95], ["Rh", 6.04, -0.05, -0.02], ["Rh", 9.12, -15.0, -2.96], ["Rh", 9.09, -11.99, -5.94], ["Rh", 9.16, -11.99, -2.96], ["Rh", 9.1, -12.02, 0.0], ["Rh", 9.05, -12.04, 2.97], ["Rh", 9.09, -9.02, -5.92], ["Rh", 9.1, -8.99, -2.96], ["Rh", 9.07, -9.01, 0.0], ["Rh", 9.0, -9.03, 2.95], ["Rh", 9.06, -8.79, 5.94], ["Rh", 9.08, -6.04, -8.87], ["Rh", 9.16, -6.0, -5.91], ["Rh", 9.09, -6.01, -2.95], ["Rh", 9.07, -6.04, 0.0], ["Rh", 9.04, -6.01, 2.94], ["Rh", 9.11, -2.99, -5.91], ["Rh", 9.07, -3.02, -2.96], ["Rh", 9.06, -3.1, -0.01], ["Rh", 9.04, -3.05, 2.94], ["Rh", 9.08, -0.25, 0.03], ["Rh", 12.1, -14.94, -2.98], ["Rh", 12.08, -11.94, -5.93], ["Rh", 12.1, -11.97, -2.96], ["Rh", 12.07, -12.01, 0.01], ["Rh", 12.05, -12.05, 2.96], ["Rh", 12.07, -9.0, -5.91], ["Rh", 12.09, -8.99, -2.96], ["Rh", 12.06, -9.02, 0.02], ["Rh", 11.88, -9.04, 3.0], ["Rh", 12.04, -8.97, 5.88], ["Rh", 12.07, -6.08, -8.92], ["Rh", 12.09, -5.98, -5.91], ["Rh", 12.09, -6.01, -2.95], ["Rh", 12.08, -6.03, 0.01], ["Rh", 12.07, -6.06, 2.94], ["Rh", 12.09, -5.97, 5.91], ["Rh", 12.08, -3.0, -5.92], ["Rh", 12.06, -3.03, -2.96], ["Rh", 12.1, -3.04, 0.02], ["Rh", 12.1, -3.21, 2.98], ["Rh", 12.1, -0.07, 0.02], ["Rh", 12.15, 0.2, 3.02], ["Rh", 15.14, -14.94, -2.97], ["Rh", 15.05, -11.98, -2.96], ["Rh", 15.03, -12.01, 0.0], ["Rh", 15.1, -12.04, 2.96], ["Rh", 15.12, -9.07, -5.93], ["Rh", 15.08, -8.98, -2.97], ["Rh", 15.01, -9.0, 0.01], ["Rh", 15.31, -9.01, 3.0], ["Rh", 15.23, -9.0, 5.9], ["Rh", 15.1, -5.95, -5.93], ["Rh", 15.08, -6.03, -2.96], ["Rh", 15.08, -6.0, 0.01], ["Rh", 15.15, -5.98, 2.95], ["Rh", 15.17, -5.98, 5.95], ["Rh", 15.05, -2.99, -5.91], ["Rh", 15.0, -3.03, -2.95], ["Rh", 15.1, -3.02, 0.02], ["Rh", 15.17, -3.02, 2.95], ["Rh", 15.15, -0.03, 0.02], ["Rh", 15.18, 0.01, 2.95]]}, "run_times": ["relaxations with the learned potential PET-MAD, and not DFT, 5 runs (55 to 218 atoms): 32 to 45 s each on 4 vCPUs (AMD EPYC).", "PBEsol relaxation, in VASP, 6 runs (212 to 218 atoms): 560 to 4,727 s each on 32 vCPUs (AMD EPYC, Intel Xeon).", "r²SCAN single point with optical matrix elements, in VASP, 6 runs (212 to 218 atoms): 1,160 to 3,537 s each on 32 vCPUs (AMD EPYC, Intel Xeon).", "PBEsol single point with optical matrix elements, in VASP, 6 runs (212 to 218 atoms): 842 to 2,091 s each on 32 vCPUs (AMD EPYC, Intel Xeon).", "LDA single point with optical matrix elements, in VASP, 6 runs (212 to 218 atoms): 1,152 to 2,285 s each on 32 vCPUs (AMD EPYC, Intel Xeon)."]}